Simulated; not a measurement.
{"formula": "CaVF4", "space_group": "I4_1md", "property": "magnetic ordering temperature, exchange couplings and magnons", "method": {"name": "r²SCAN+U (U = 1 eV on V) fit to collinear orders' energies, with a classical Monte Carlo", "program": "The DFT code and UppASD 6.0.2", "known_error": "On oxides and fluorides with a U it was mostly too low, and came within a quarter of the measured ordering temperature for 7 of 9 in our first test but only 1 of 11 in a second, where it gave 0.1 to 2 times the measured one, and it was far too high for a ferromagnetic iodide."}, "notes": ["These values belong to the calculated collinear order, which may well not be the real one, and another order would have others.", "The couplings are from the energies of collinear orders, with the relaxed crystal held. 13 runs were made, in cells of up to 24 atoms. The k-meshes have 32 to 64 points.", "The Curie–Weiss temperature is much rougher than an ordering temperature, and can have the wrong sign where couplings compete.", "A coupling's neighbours are the number of such pairs that an atom of its first site has, on average.", "With the same couplings, quantum spins S would have mean-field and Curie–Weiss temperatures (S + 1)/S times as large as these classical ones.", "With a U the couplings and magnons may still be too strong. Classical spins order too low, which can hide that in the temperature.", "The remaining notes are on the crystal's structure and ground state.", "In our tests on five chlorides and bromides, the gap in r²SCAN with a U was up to 1.5 eV too narrow. We have tested no fluoride, whose gap may be several eV too narrow.", "r²SCAN+U can choose the wrong magnetic order, or give one to a crystal that really has none."], "caution": "The crystal's structure or ground state is in some doubt; see the notes after the results.", "values": {"curie_temperature_K": 2.3, "mean_field_temperature_K": 3.5, "curie_weiss_temperature_K": 3.5, "model_keeps_the_order": true, "magnon_bandwidth_meV": 1.2, "spin_wave_stiffness_meV_Å2": 1.6, "exchange_stiffness_pJ_per_m": 0.02, "mean_spins_with_what_they_induce_μB": {"V": 3.0}, "chief_couplings": [{"pair": "V–V", "distance_Å": 3.92, "neighbours": 4, "J_meV": 0.22}, {"pair": "V–V", "distance_Å": 6.04, "neighbours": 8, "J_meV": 0.01}, {"pair": "V–V", "distance_Å": 6.2, "neighbours": 4, "J_meV": 0.01}, {"pair": "V–V", "distance_Å": 6.79, "neighbours": 2, "J_meV": 0.0}, {"pair": "V–V", "distance_Å": 7.06, "neighbours": 2, "J_meV": -0.02}, {"pair": "V–V", "distance_Å": 7.06, "neighbours": 2, "J_meV": 0.0}]}, "structure": {"cell": {"a": 7.058, "c": 6.789}, "sites": [["Ca", "4a", 0, 0, 0], ["V", "4a", 0, 0, 0.4988], ["F", "8b", 0, 0.1893, 0.2655], ["F", "8b", 0, 0.1988, 0.736]], "relaxed_in": "r²SCAN+U (U = 1 eV on V)", "starting_structure": "a calculated one from the Alexandria database"}, "ground_state": {"method": "r²SCAN+U", "program": "dft", "energy_above_hull_meV_per_atom": 55, "magnetic_order": "ferromagnetic", "kind_of_order_is_decided_in_this_method": false}, "notes_on_the_results": {"notes": ["They are fitted to E = −Σ J e·e over pairs of unit vectors, so a positive J favours parallel spins. There are 6 couplings, out to 7.1 Å, which take in those of longer bonds. The fit misses the energies by 0.00 meV per spin, where those energies span 0.90 meV per spin.", "All of one atom's couplings add up to: V +0.91 meV.", "In the model this order is stable against every small turn, so no spiral, canting or other order lies lower.", "The magnons are from linear spin-wave theory without anisotropy. Their stiffness is the geometric mean of three principal values that run from 1.4 to 1.7 meV Å².", "The remaining notes are on the crystal's structure and ground state.", "The crystal's relaxation began in space group Fdd2 with 12 atoms in the primitive cell, and ended within 0.03 Å of the higher symmetry of space group I4_1md.", "The magnetic order is undecided, since the lowest states are too close to rank with confidence.", "The gap depends on the order: in r²SCAN+U and on the same k-points, another state, with opposed spins and no net moment, has a gap that is 0.20 eV wider."]}, "run_times": {"this_property": ["r²SCAN+U single point, 4 runs (spin-polarised): from 23 s (12 atoms, 4×4×4 k-mesh) to 36 s (24 atoms, 32 k-points) on 4 vCPUs (AMD EPYC), summing to 1.9 min.", "r²SCAN+U single point, 9 runs (24 atoms, 32 k-points, spin-polarised): 12 to 19 s each on 16 vCPUs (AMD EPYC), summing to 2.2 min.", "UppASD, classical Heisenberg Monte Carlo temperature scan with the model's ground state and spin waves (2 spins and 22 couplings per cell, supercells of some thousands of spins): 17 s on 16 vCPUs (AMD EPYC).", "Together these used 48 vCPU-minutes."]}}